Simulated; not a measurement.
{"formula": "Sr2C3", "space_group": "Fdd2", "property": "Seebeck coefficient against doping and temperature", "of": {"carriers": "electrons"}, "method": {"name": "Boltzmann equation at a constant relaxation time, on HSE06's bands with spin–orbit coupling, as our own script fitted them to its levels and r²SCAN's", "program": "The DFT code and BoltzTraP2 26.3.1", "known_error": "In our only tests with gaps over 1 eV in r²SCAN, on three oxides and TiCoSb, whose gaps reach 2.2 eV, it fell short of all 14 measured coefficients, typically by a third."}, "notes": ["BoltzTraP2 interpolated the bands from 300 k-points that symmetry leaves distinct, and misses further points near the edges by about 1 meV.", "Each mass is that of one parabolic band with as many electrons and the same conductivity or Seebeck coefficient.", "The values without an axis are for grains of all orientations side by side.", "While one sign of carrier conducts, the coefficient depends on how the relaxation time changes with energy, and not on its length. The second set of values has scattering in proportion to the density of states, which in doped crystals missed measurements by more, nearly always falling short, and sometimes had the wrong sign.", "The highest power factor is sought among the dopings of 10¹⁷ to 10²¹ per cm³ that give the coefficient the carriers' own sign, and leave the Fermi level within 0.5 eV of the gap.", "Doping only moves the Fermi level in the static crystal's bands, which is crude at 10²¹ per cm³. Phonon drag and polarons are left out, and whether the crystal can be so doped or so heated isn't calculated.", "The remaining notes are on the crystal's structure and ground state.", "The gap in r²SCAN is typically 20 to 30% too narrow, by our tests."], "caution": "Some of these results are doubtful; see the notes after them.", "values": {"net_doping_per_cm3": [1e+18, 1e+19, 1e+20, 1e+21], "seebeck_coefficient_microvolt_per_K": {"300 K": [-641, -443, -250, -80], "600 K": [-715, -517, -319, -126], "900 K": [-751, -553, -355, -159]}, "seebeck_coefficient_with_scattering_by_density_of_states_microvolt_per_K": {"300 K": [-588, -391, -205, -86], "600 K": [-697, -499, -305, -129], "900 K": [-742, -544, -347, -155]}, "seebeck_coefficient_by_axis_microvolt_per_K": {"a": {"300 K": [-683, -485, -288, -90], "600 K": [-738, -540, -341, -138], "900 K": [-771, -572, -374, -174]}, "b": {"300 K": [-620, -422, -229, -64], "600 K": [-692, -494, -297, -108], "900 K": [-727, -528, -330, -134]}, "c": {"300 K": [-637, -439, -247, -81], "600 K": [-715, -517, -319, -128], "900 K": [-752, -554, -356, -160]}}, "conductivity_over_relaxation_time_1e18_per_ohm_m_s": {"300 K": [0.021, 0.21, 2.1, 20], "600 K": [0.02, 0.2, 2.0, 19], "900 K": [0.019, 0.19, 1.9, 19]}, "conductivity_over_relaxation_time_by_axis_1e18_per_ohm_m_s": {"a": {"300 K": [0.013, 0.13, 1.4, 18], "600 K": [0.016, 0.16, 1.7, 18], "900 K": [0.017, 0.17, 1.8, 18]}, "b": {"300 K": [0.021, 0.21, 2.0, 15], "600 K": [0.017, 0.17, 1.6, 14], "900 K": [0.014, 0.14, 1.4, 13]}, "c": {"300 K": [0.029, 0.29, 2.9, 27], "600 K": [0.027, 0.27, 2.7, 26], "900 K": [0.027, 0.27, 2.6, 26]}}, "undoped_seebeck_coefficient_microvolt_per_K": {"900 K": -45}, "undoped_seebeck_coefficient_with_scattering_by_density_of_states_microvolt_per_K": {"900 K": 116}, "undoped_seebeck_coefficient_by_axis_microvolt_per_K": {"a": {"900 K": -278}, "b": {"900 K": -576}, "c": {"900 K": 212}}, "undoped_conductivity_over_relaxation_time_1e18_per_ohm_m_s": {"900 K": 0.00034}, "undoped_conductivity_over_relaxation_time_by_axis_1e18_per_ohm_m_s": {"a": {"900 K": 0.00025}, "b": {"900 K": 0.00017}, "c": {"900 K": 0.00058}}, "undoped_carriers_of_each_sign_per_cm3": {"900 K": 8900000000000000.0}, "fermi_level_above_the_conduction_band_bottom_eV": {"300 K": [-0.13, -0.07, 0.0, 0.11], "600 K": [-0.31, -0.19, -0.06, 0.1], "900 K": [-0.5, -0.33, -0.14, 0.08]}, "conductivity_mass_in_electron_masses": {"300 K": [1.3, 1.3, 1.4, 1.4], "600 K": [1.4, 1.4, 1.4, 1.5], "900 K": [1.4, 1.4, 1.5, 1.5]}, "seebeck_mass_in_electron_masses": {"300 K": [3.1, 3.1, 3.2, 2.8], "600 K": [2.8, 2.8, 2.8, 2.4], "900 K": [2.5, 2.5, 2.4, 2.2]}, "highest_power_factor_over_relaxation_time_1e10_W_per_m_K2_s": {"300 K": 17, "600 K": 33, "900 K": 48}, "doping_at_that_power_factor_per_cm3": {"300 K": 4e+20, "600 K": 6e+20, "900 K": 9e+20}, "seebeck_coefficient_at_that_power_factor_microvolt_per_K": {"300 K": -148, "600 K": -170, "900 K": -172}, "gap_of_these_bands_eV": 1.7}, "structure": {"cell": {"a": 10.447, "b": 17.592, "c": 4.109}, "sites": [["Sr", "16b", 0.1092, 0.1886, 0], ["C", "8a", 0, 0, 0.2448], ["C", "16b", 0.1037, 0.0438, 0.2431]], "relaxed_in": "r²SCAN", "starting_structure": "a guess, made by putting other elements into another crystal's structure, and relaxing or resizing it with learned potentials"}, "ground_state": {"method": "r²SCAN", "program": "dft", "energy_above_hull_meV_per_atom": 22, "magnetic_order": "none"}, "notes_on_the_results": {"notes": ["The bands are r²SCAN's, corrected by a fit to HSE06's own levels at 52 k-points. Near the edges the fit misses a point that is left out of it by about 2 meV, on average.", "The bands have a gap of 1.70 eV, against a gap of 1.35 eV in r²SCAN with spin–orbit coupling.", "Within 0.3 eV of their bottom, the conduction bands have minima at a point near k = (0.93, 0.99, 0.36) (2 valleys). Here k is in the reciprocal axes of the conventional cell. Valleys with a barrier of under 15 meV between them count as one.", "The undoped values hang on the gap, and the coefficient above all on the assumption that electrons and holes have the same relaxation time. At 900 K the two sets disagree even in its sign, so the bands alone don't settle it. At 900 K they hold only for a perfect crystal, since a real one's defects can outnumber so few carriers. At 900 K the coefficient can be tens of μV/K off, since the sums count no state over 18 kT from the Fermi level. At 300 and 600 K the gap is too wide for the sums to give them.", "The remaining notes are on the crystal's structure and ground state.", "The crystal lies 22 meV per atom above another structure of this formula, one from our own calculations in space group C2/m."]}, "run_times": {"this_property": ["r²SCAN+SOC single point with band energies, 8 runs (10 atoms, 81 k-points): from 6 s (bands at 4 k-points) to 66 s (bands at 193 k-points) on 16 vCPUs, summing to 2.8 min.", "Gaussian-process model of a hybrid's correction to the bands, 3 runs: 2 to 3 s each on 4 vCPUs (AMD EPYC), summing to 7 s.", "HSE06+SOC single point with band energies, 2 runs (10 atoms, 40 k-points, light settings): 3.8 min (bands at 16 k-points) and 3.9 min (bands at 21 k-points) on 16 vCPUs (Intel Xeon).", "BoltzTraP2, band interpolation and Boltzmann transport (10 atoms, 14 bands, 300 irreducible k-points): 16 s on 4 vCPUs (AMD EPYC).", "BoltzTraP2, band interpolation and search for valleys (10 atoms, 14 bands, 300 irreducible k-points): 16 s on 4 vCPUs (AMD EPYC).", "Together these used 2.8 vCPU-hours."]}}